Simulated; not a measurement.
{"formula": "LaNiPtSn2", "space_group": "P4/nmm", "property": "plasma frequency and Fermi velocity", "method": {"name": "r²SCAN", "program": "The DFT code and BoltzTraP2 26.3.1", "known_error": "In our tests on 28 metals, its plasma frequencies missed the measured ones by 13% in the median and were mostly too high, most of all in the magnets Fe and FeSn, at 1.7 and 2.6 times the measured."}, "notes": ["BoltzTraP2 interpolated the bands from 605 irreducible k-points. The sums over the Fermi surface are at 300 K, without spin–orbit coupling. The plasma frequency is Drude's, unscreened. All electrons are taken to have one mean free path λ, which isn't calculated. Correlations that make electrons heavier are left out."], "caution": "The crystal's structure or ground state is in some doubt; see the notes after the results.", "values": {"plasma_frequency_eV": 4.59, "rms_fermi_velocity_1e5_m_per_s": 5.52, "resistivity_times_mean_free_path_1e-16_ohm_m2": 13.7, "lowest_plasma_frequency_eV": 3.97, "highest_plasma_frequency_eV": 4.87, "resistivity_times_mean_free_path_along_best_axis_1e-16_ohm_m2": 12.3, "resistivity_times_mean_free_path_along_worst_axis_1e-16_ohm_m2": 17.6}, "structure": {"origin_choice": 2, "cell": {"a": 4.561, "c": 10.258}, "sites": [["La", "2c", 0.25, 0.25, 0.2454], ["Ni", "2c", 0.25, 0.25, 0.6168], ["Pt", "2a", 0.75, 0.25, 0], ["Sn", "2b", 0.75, 0.25, 0.5], ["Sn", "2c", 0.25, 0.25, 0.8598]], "relaxed_in": "r²SCAN", "starting_structure": "a calculated one from the Open Quantum Materials Database"}, "ground_state": {"method": "r²SCAN", "program": "dft", "energy_above_hull_meV_per_atom": 28, "magnetic_order": "none"}, "notes_on_the_results": {"notes": ["The plasma frequency is 4.87 eV in the ab plane and 3.97 along c, with a root mean square of 4.59. On their own k-mesh, these sums have 0.56 states per eV and atom at the Fermi level.", "The resistivity times λ is 12.3 × 10⁻¹⁶ Ω m² in the ab plane and 17.6 along c, with a harmonic mean of 13.7.", "The remaining notes are on the crystal's structure and ground state.", "Another structure of this formula, one from OQMD in space group P2_1/m, lies 25 meV per atom below the crystal."]}, "run_times": {"this_property": ["r²SCAN single point with band energies (10 atoms, 216 k-points, bands at 50 k-points): 31 s on 4 vCPUs (Intel Xeon).", "r²SCAN single point with band energies, 6 runs (10 atoms, 216 k-points): from 15 s (bands at 105 k-points) to 50 s (bands at 320 k-points) on 16 vCPUs (Intel Xeon), summing to 3.5 min.", "BoltzTraP2, band interpolation and Boltzmann transport, 4 runs (10 atoms, 7 bands): from 4 s (50 irreducible k-points) to 7 s (605 irreducible k-points) on 4 vCPUs (Intel Xeon), summing to 21 s.", "Together these used 60 vCPU-minutes."]}}